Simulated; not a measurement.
{"formula": "Mg3In2Se6", "space_group": "R3", "property": "spontaneous polarisation and its reversal", "method": {"name": "r²SCAN+rVV10, by the Berry phase along a path from a relaxed non-polar structure, at 0 K", "program": "The DFT code, with our own scripts for that structure, the path, the branch and the barrier", "known_error": "In our tests on 22 ferroelectric phases, the polarisation at 0 K was typically 28% from the one measured at finite temperature and usually too high, by half or more in all five with barriers under 5 meV per atom. At worst it was 6.6 times the measured one in SrBi₂Ta₂O₉ and 3.5 times in Sn₂P₂S₆, or 1.9 and 2.3 times other published values, which we took up only after seeing those misses. No measurement tests the barrier or the field."}, "notes": ["The polarisation is the change from the reference, a non-polar structure halfway to the reversed crystal, on the one branch that the Berry phase follows over 7 points of a path from there to the crystal, which are interpolated and not relaxed. It is the charge that this route carries, and one that moves other atoms, or turns whole molecules, can give another size or the opposite sign.", "The reference was relaxed with its symmetry held, and is given with its own axes, origin and order of sites.", "The shifts of the crystal's sites run from the reference to the crystal, and are measured from the mean of the Se atoms.", "The ideal field comes from the path's steepest slope of the energy against the polarisation, with the whole crystal turning over at once. Real crystals switch at far lower fields, by moving the walls between domains, if they don't break down first.", "The search went on to far references, which take a large shear, or a shift of over 1.2 Å for some atom or 0.56 Å as a root mean square.", "Of four far references that were found, DFT was given only the one that a learned potential, PET-OMat, chose after relaxing each itself. No value here is the potential's.", "References were sought only in the crystal's primitive cell. An antipolar order that needs a larger cell wasn't tried, and could lie far lower, even below the crystal.", "The remaining notes are on the crystal's structure and ground state.", "The gap in r²SCAN+rVV10 is typically 20 to 30% too narrow, by our tests."], "caution": "Some of these results are doubtful; see the notes after them.", "values": {"spontaneous_polarisation_μC_per_cm2": 49.3, "switching_barrier_upper_bound_meV_per_atom": 44.0, "polar_well_depth_upper_bound_meV_per_atom": 37.7, "ideal_switching_field_upper_bound_MV_per_cm": 18.5, "its_components_along_the_axes_μC_per_cm2": {"c": 49.3}, "quanta_between_branches_μC_per_cm2": {"c": 106}, "shifts_along_the_polarisation_Å": {"Mg": 0.81, "In1": 0.87, "In2": 0.67, "Se1": 0.02, "Se2": 0.16, "Se3": -0.26, "Se4": 0.03}, "reference_band_gap_eV": 1.11, "reference_energy_above_the_crystal_meV_per_atom": 37.7, "reference_structure": {"space_group": "R32", "cell": {"a": 7.652, "c": 17.442}, "sites": [["Mg", "9d", 0.3357, 0, 0], ["In", "6c", 0, 0, 0.1729], ["Se", "3a", 0, 0, 0], ["Se", "6c", 0, 0, 0.3277], ["Se", "9e", 0.3153, 0, 0.5]]}}, "structure": {"cell": {"a": 7.226, "c": 20.198}, "sites": [["Mg", "9b", 0.0021, 0.3171, 0], ["In", "3a", 0, 0, 0.1636], ["In", "3a", 0, 0, 0.4993], ["Se", "3a", 0, 0, 0.2941], ["Se", "3a", 0, 0, 0.6287], ["Se", "3a", 0, 0, 0.9525], ["Se", "9b", 0.0223, 0.3542, 0.4614]], "relaxed_in": "r²SCAN+rVV10", "starting_structure": "a calculated one, made by putting other elements into a structure from the Materials Project or the Crystallography Open Database and relaxing it with the learned potential PET-OMat"}, "ground_state": {"method": "r²SCAN+rVV10", "program": "dft", "energy_above_hull_meV_per_atom": 39, "magnetic_order": "none"}, "notes_on_the_results": {"notes": ["The path has a hump, 61% of the way from the crystal to the reference. It may be far smaller or absent on a better path, and another route could be easier. Without the hump, the barrier would be the reference's own height.", "The path has a gap at every point that was calculated.", "A far one, in space group P-1, lies 157 meV per atom above the crystal. It gives no polarisation, since it has no gap, or one under 0.15 eV, in r²SCAN+rVV10 (whose gaps are usually too narrow)."]}, "run_times": {"this_property": ["r²SCAN+rVV10 relaxation, 2 runs (11 atoms, 50 k-points): 17 s (2 steps) and 40 s (9 steps) on 4 vCPUs.", "r²SCAN+rVV10 relaxation, 2 runs (11 atoms): 24 s (48 k-points, 14 steps) and 30 s (160 k-points, 6 steps) on 16 vCPUs (AMD EPYC).", "r²SCAN+rVV10 single point (11 atoms, 5×5×5 k-mesh): 16 s on 4 vCPUs (AMD EPYC).", "r²SCAN+rVV10 single point (11 atoms, 384 k-points): 39 s on 16 vCPUs (AMD EPYC).", "r²SCAN+rVV10 single point with band energies, 2 runs (11 atoms, 50 k-points): 11 s (bands at 3 k-points) and 19 s (bands at 32 k-points) on 4 vCPUs (AMD EPYC).", "r²SCAN+rVV10 single point with Berry-phase polarisation, 7 runs (11 atoms, 5×5×5 k-mesh): 19 to 24 s each on 4 vCPUs (AMD EPYC), summing to 2.6 min.", "The learned potential PET-OMat, screening of polarisation-switching paths (11 atoms, 4 paths): 30 s on 4 vCPUs (AMD EPYC).", "Together these used 44 vCPU-minutes."]}}